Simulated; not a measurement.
{"formula": "CaGa4O7", "space_group": "C2/c", "property": "Seebeck coefficient against doping and temperature", "of": {"carriers": "holes"}, "method": {"name": "Boltzmann equation at a constant relaxation time, on r²SCAN's bands with spin–orbit coupling", "program": "The DFT code and BoltzTraP2 26.3.1"}, "notes": ["BoltzTraP2 interpolated the bands from 192 k-points that symmetry leaves distinct, and misses further points near the edges by about 1 meV.", "Each mass is that of one parabolic band with as many holes and the same conductivity or Seebeck coefficient.", "While one sign of carrier conducts, the coefficient depends on how the relaxation time changes with energy, and not on its length. The second set of values has scattering in proportion to the density of states, which in doped crystals missed measurements by more, nearly always falling short, and sometimes had the wrong sign.", "The highest power factor is sought among the dopings of 10¹⁷ to 10²¹ per cm³ that give the coefficient the carriers' own sign, and leave the Fermi level within 0.5 eV of the gap.", "Doping only moves the Fermi level in the static crystal's bands, which is crude at 10²¹ per cm³. Phonon drag and polarons are left out, and whether the crystal can be so doped or so heated isn't calculated.", "The remaining notes are on the crystal's structure and ground state.", "The gap in r²SCAN is typically 20 to 30% too narrow, by our tests."], "caution": "Some of these results are doubtful; see the notes after them.", "values": {"net_doping_per_cm3": [1e+18, 1e+19, 1e+20, 1e+21], "seebeck_coefficient_microvolt_per_K": {"300 K": [690, 492, 292, 85], "600 K": [722, 524, 324, 113], "900 K": [740, 542, 342, 136]}, "seebeck_coefficient_with_scattering_by_density_of_states_microvolt_per_K": {"300 K": [709, 511, 315, 115], "600 K": [744, 545, 346, 130], "900 K": [750, 552, 352, 139]}, "seebeck_coefficient_by_axis_microvolt_per_K": {"best conducting": {"300 K": [692, 494, 294, 86], "600 K": [722, 524, 324, 112], "900 K": [738, 539, 340, 131]}, "second": {"300 K": [643, 445, 246, 59], "600 K": [721, 523, 327, 159], "900 K": [810, 612, 417, 245]}, "third": {"300 K": [655, 457, 257, 60], "600 K": [711, 513, 315, 128], "900 K": [779, 582, 385, 209]}}, "conductivity_over_relaxation_time_1e18_per_ohm_m_s": {"300 K": [0.0098, 0.098, 0.97, 9.0], "600 K": [0.0088, 0.088, 0.87, 8.0], "900 K": [0.0074, 0.074, 0.73, 6.5]}, "conductivity_over_relaxation_time_by_axis_1e18_per_ohm_m_s": {"best conducting": {"300 K": [0.028, 0.28, 2.8, 26], "600 K": [0.025, 0.25, 2.5, 23], "900 K": [0.021, 0.21, 2.1, 19]}, "second": {"300 K": [0.00084, 0.0083, 0.078, 0.47], "600 K": [0.00058, 0.0058, 0.057, 0.48], "900 K": [0.00058, 0.0058, 0.058, 0.58]}, "third": {"300 K": [0.00046, 0.0046, 0.044, 0.29], "600 K": [0.00033, 0.0033, 0.032, 0.27], "900 K": [0.00029, 0.0029, 0.029, 0.27]}}, "fermi_level_below_the_valence_band_top_eV": {"300 K": [-0.15, -0.09, -0.03, 0.06], "600 K": [-0.35, -0.23, -0.1, 0.05], "900 K": [-0.55, -0.37, -0.19, 0.02]}, "conductivity_mass_in_electron_masses": {"300 K": [2.9, 2.9, 2.9, 3.1], "600 K": [3.2, 3.2, 3.2, 3.5], "900 K": [3.8, 3.8, 3.8, 4.3]}, "seebeck_mass_in_electron_masses": {"300 K": [4.6, 4.6, 4.5, 3.0], "600 K": [2.9, 2.9, 2.9, 2.1], "900 K": [2.2, 2.2, 2.2, 1.8]}, "highest_power_factor_over_relaxation_time_1e10_W_per_m_K2_s": {"300 K": 11, "600 K": 14, "900 K": 14}, "doping_at_that_power_factor_per_cm3": {"300 K": 3e+20, "600 K": 4e+20, "900 K": 5e+20}, "seebeck_coefficient_at_that_power_factor_microvolt_per_K": {"300 K": 184, "600 K": 190, "900 K": 196}, "gap_of_these_bands_eV": 3.33}, "structure": {"cell": {"a": 13.113, "b": 9.119, "c": 5.617, "beta": 104.78}, "sites": [["Ca", "4e", 0, 0.2066, 0.25], ["Ga", "8f", 0.121, 0.4365, 0.7447], ["Ga", "8f", 0.16, 0.0852, 0.8134], ["O", "4e", 0, 0.464, 0.25], ["O", "8f", 0.1136, 0.25, 0.6355], ["O", "8f", 0.1141, 0.0659, 0.0935], ["O", "8f", 0.1929, 0.4384, 0.0801]], "relaxed_in": "r²SCAN", "starting_structure": "a measured one from the Crystallography Open Database"}, "ground_state": {"method": "r²SCAN", "program": "dft", "energy_above_hull_meV_per_atom": 0, "magnetic_order": "none"}, "notes_on_the_results": {"notes": ["The bands have a gap of 3.33 eV, against a gap of 3.33 eV without spin–orbit coupling.", "Within 0.3 eV of their top, the valence bands have maxima at Γ (one valley).", "The values without an axis are for grains of all orientations side by side. In so low a symmetry the axes are the conductivity's principal ones, which are found anew at each doping and temperature. It can conduct under 5% as well along the second and along the third as it does at best, so the coefficient there is of little use."], "on_the_method": {"known_error": "In our only tests with gaps over 1 eV in r²SCAN, on three oxides and TiCoSb, whose gaps reach 2.2 eV, it fell short of all 14 measured coefficients, typically by a third."}}, "run_times": {"this_property": ["r²SCAN+SOC single point with band energies, 3 runs (24 atoms, 32 k-points): from 34 s (bands at 42 k-points) to 1.8 min (bands at 140 k-points) on 16 vCPUs (AMD EPYC), summing to 3.1 min.", "BoltzTraP2, band interpolation and Boltzmann transport (24 atoms, 14 bands, 192 irreducible k-points): 6 s on 4 vCPUs (AMD EPYC).", "BoltzTraP2, band interpolation and search for valleys (24 atoms, 14 bands, 192 irreducible k-points): 3 s on 4 vCPUs (AMD EPYC).", "Together these used 50 vCPU-minutes."]}}